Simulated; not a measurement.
{"formula": "La2MgGa3Al4", "space_group": "P-4m2", "property": "orbital make-up of the electronic states", "method": {"name": "r²SCAN, with Löwdin's projections of the states", "program": "our DFT code", "known_error": "In our tests on 61 crystals, our DFT code and VASP agreed within 0.05 eV on a centre and 1 point on a share nine times in ten, but another choice of orbitals often changes a share by 10 to 60% of itself, and typically moves a centre by 0.1 eV, or by 0.3 for an early metal's d and 0.7 for a metal's p."}, "notes": ["Our DFT code projects the states on free atoms' orbitals, made orthogonal by Löwdin's method, and our own script averages over energy, so counts and shares are approximate.", "A shell's centre is the mean energy of the middle 80% of its filled states, over all its element's atoms, and its marks are the means around their 10% and 90% points. Its count includes its share of the bonds, so a formally empty shell has one too.", "Energies are from the Fermi level, and states are counted down to −12 eV, or −17 for La 5d, Ga 4s, Ga 4p and Al 3p. A shell may have gaps between its marks, so its centre is a mean and needn't be a level. Weight in a distant band can pull a mark far out, and the centre too.", "Densities of states are of both spins, and are converged to about 5%, except beside narrow peaks and in dips. Those at the Fermi level are averaged over about 0.1 eV, so beside a steep edge they take in its tail.", "The rest of the states lies in shells that aren't named, such as most elements' outer s, or in no orbital, as between the atoms. Most metals' empty p shells aren't projected on, so their neighbours' counts and shares take in part of that weight.", "The d shell of La is wide enough to take in part of the neighbours' states, so its weight in the filled states and at the Fermi level can be too high.", "The f shell of La is empty in the free atom, so its count is mixed in from other states, and its weight in the filled states and at the Fermi level depends much on the projection."], "structure": {"cell": {"a": 4.339, "c": 11.213}, "sites": [["La", "2g", 0, 0.5, 0.2559], ["Mg", "1a", 0, 0, 0], ["Ga", "1b", 0.5, 0.5, 0], ["Ga", "2g", 0, 0.5, 0.6318], ["Al", "1c", 0.5, 0.5, 0.5], ["Al", "1d", 0, 0, 0.5], ["Al", "2g", 0, 0.5, 0.8567]], "relaxed_in": "r²SCAN", "starting_structure": "a calculated one from the Alexandria database"}, "values": {"filled_shells": {"La 5d": {"electrons_per_atom": 2.3, "centre_eV": -2.38, "lower_mark_eV": -6.6, "upper_mark_eV": -0.4}, "La 4f": {"electrons_per_atom": 0.2, "centre_eV": -1.47, "lower_mark_eV": -4.5, "upper_mark_eV": -0.1}, "Ga 4s": {"electrons_per_atom": 1.0, "centre_eV": -7.21, "lower_mark_eV": -9.4, "upper_mark_eV": -3.0}, "Ga 4p": {"electrons_per_atom": 2.4, "centre_eV": -3.36, "lower_mark_eV": -6.6, "upper_mark_eV": -1.2}, "Al 3p": {"electrons_per_atom": 2.1, "centre_eV": -3.42, "lower_mark_eV": -8.2, "upper_mark_eV": -1.0}}, "states_at_the_fermi_level_per_eV_per_atom": 0.58, "mean_states_per_eV_per_atom_in_ranges_from_the_fermi_level": {"−1.5 to 0 eV": 0.31, "−0.3 to 0 eV": 0.39, "0 to 0.3 eV": 0.53, "0 to 1.5 eV": 0.62}, "shares_at_the_fermi_level_percent": {"La 5d": 34, "Al 3p": 20, "Ga 4p": 14, "Ga 4s": 8, "La 4f": 7, "the rest": 16}, "states_at_the_fermi_level_per_eV_per_atom_of_its_element": {"La 5d": 1.0, "La 4f": 0.21, "Ga 4s": 0.15, "Ga 4p": 0.28, "Al 3p": 0.3}}, "ground_state": {"method": "r²SCAN", "program": "our DFT code", "energy_above_hull_meV_per_atom": 47, "magnetic_order": "none"}, "notes_on_the_results": {"notes": ["Within 1.5 eV of the Fermi level the density of states, per eV and atom and averaged over about 0.1 eV, is highest (1.06) at the upper end of that range. Within 1.5 eV of the Fermi level it is lowest (0.22) at −0.80 eV."]}, "run_times": {"this_property": ["Our DFT code, r²SCAN single point with density of states (10 atoms, 256 k-points, 1,350-point k-mesh for the density of states): 25 s on 16 vCPUs (AMD EPYC)."]}}